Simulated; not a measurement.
{"formula": "Sr2P7Br", "space_group": "P2_13", "property": "phonon spectrum", "method": {"name": "harmonic phonons by finite displacements in r²SCAN", "program": "The DFT code for the forces and phonopy 4.13 for the dynamical matrices, with our own scripts for the force constants, their interpolation and the sums", "known_error": "In our tests of r²SCAN on insulators without moments, the highest optical frequency at Γ, without any longitudinal shift, was typically 1.3% from the measured one (91 crystals) and the entropy at 298 K 1.2% (62), with nine in ten within about 6 and 4%, but one soft polar mode was 30% too low. Those tests had phonopy's usual interpolation, and not this one, which hasn't been tested against measurement. It's least sure for the softest sound waves, which it can make too stiff or too soft, and so for the displacements, above all in layers, chains or molecules."}, "notes": ["The force constants are from frozen waves at 4 distinct wavevectors, on a superlattice that is at least 19 Å across.", "The LO–TO splitting is from Born charges and ε∞ found by perturbation theory with r²SCAN.", "The optical frequencies at Γ are without the shift of the longitudinal modes.", "The sums over the modes are given whether or not the crystal survives to each temperature, and leave out anharmonicity and thermal expansion.", "An instability between the calculated wavevectors could be missed, as could a weak one to a uniform strain.", "The Debye temperature is that of a Debye spectrum with the same mean frequency, and can lie far from the usual one, which rests on the sound waves.", "The remaining notes are on the crystal's structure and ground state.", "The gap in r²SCAN is typically 20 to 30% too narrow, by our tests."], "structure": {"cell": {"a": 9.892}, "sites": [["Sr", "4a", 0.087, 0.087, 0.087], ["Sr", "4a", 0.3516, 0.3516, 0.3516], ["P", "4a", 0.5356, 0.5356, 0.5356], ["P", "12b", 0.0572, 0.3819, 0.2175], ["P", "12b", 0.1119, 0.77, 0.2021], ["Br", "4a", 0.9039, 0.9039, 0.9039]], "relaxed_in": "r²SCAN", "starting_structure": "a calculated one from the Materials Project"}, "values": {"has_imaginary_modes": false, "highest_frequency_cm-1": 468, "optical_frequencies_at_gamma_cm-1": [19, 19, 28, 28, 28, 52, 52, 52, 57, 57, 59, 59, 59, 66, 67, 67, 67, 69, 79, 79, 79, 80, 80, 91, 91, 91, 98, 98, 98, 100, 108, 108, 108, 109, 109, 109, 110, 110, 114, 114, 114, 115, 121, 121, 121, 131, 131, 131, 131, 131, 137, 137, 137, 160, 160, 160, 176, 230, 230, 230, 230, 238, 238, 239, 239, 239, 242, 242, 242, 285, 285, 285, 288, 288, 291, 291, 291, 318, 318, 318, 319, 319, 319, 321, 321, 336, 336, 336, 341, 424, 424, 424, 425, 427, 427, 427, 428, 447, 447, 447, 447, 448, 448, 449, 449, 449, 452, 452, 452, 463, 463, 463, 463, 463, 467, 467, 467], "highest_longitudinal_frequency_at_gamma_cm-1": 468, "frequencies_at_zone_boundary_cm-1": {"R": [16, 16, 16, 16, 48, 48, 48, 48, 51, 51, 51, 51, 53, 53, 53, 53, 68, 68, 68, 68, 70, 70, 70, 70, 80, 80, 80, 80, 104, 104, 104, 104, 106, 106, 106, 106, 107, 107, 107, 107, 113, 113, 113, 113, 126, 126, 126, 126, 129, 129, 129, 129, 138, 138, 138, 138, 165, 165, 165, 165, 230, 230, 230, 230, 238, 238, 238, 238, 242, 242, 242, 242, 286, 286, 286, 286, 290, 290, 290, 290, 319, 319, 319, 319, 320, 320, 320, 320, 337, 337, 337, 337, 425, 425, 425, 425, 427, 427, 427, 427, 447, 447, 447, 447, 449, 449, 449, 449, 451, 451, 451, 451, 464, 464, 464, 464, 465, 465, 465, 465], "X": [19, 19, 28, 28, 32, 32, 40, 40, 51, 51, 52, 52, 55, 55, 59, 59, 64, 64, 68, 68, 73, 73, 74, 74, 77, 77, 87, 87, 95, 95, 102, 102, 104, 104, 108, 108, 108, 108, 110, 110, 113, 113, 115, 115, 121, 121, 124, 124, 130, 130, 131, 131, 133, 133, 145, 145, 158, 158, 171, 171, 230, 230, 230, 230, 238, 238, 239, 239, 240, 240, 244, 244, 284, 284, 289, 289, 290, 290, 290, 290, 318, 318, 319, 319, 320, 320, 321, 321, 336, 336, 339, 339, 424, 424, 425, 425, 427, 427, 427, 427, 446, 446, 448, 448, 449, 449, 449, 449, 451, 451, 452, 452, 462, 462, 464, 464, 466, 466, 467, 467], "M": [27, 27, 28, 28, 31, 31, 38, 38, 47, 47, 50, 50, 53, 53, 59, 59, 62, 62, 68, 68, 73, 73, 78, 78, 85, 85, 87, 87, 100, 100, 100, 100, 104, 104, 106, 106, 108, 108, 108, 108, 111, 111, 112, 112, 122, 122, 124, 124, 129, 129, 133, 133, 136, 136, 142, 142, 161, 161, 169, 169, 230, 230, 230, 230, 238, 238, 239, 239, 241, 241, 242, 242, 285, 285, 287, 287, 290, 290, 291, 291, 318, 318, 319, 319, 320, 320, 321, 321, 337, 337, 337, 337, 424, 424, 425, 425, 427, 427, 427, 427, 447, 447, 447, 447, 449, 449, 449, 449, 450, 450, 452, 452, 463, 463, 464, 464, 465, 465, 466, 466]}, "dispersion_cm-1": {"(ζ, 0, 0)": {"ζ = 0": [0, 0, 0, 19, 19, 29, 29, 43, 52, 52, 53, 57, 57, 59, 59, 60, 66, 67, 67, 68, 69, 79, 79, 79, "…", 463, 463, 463, 463, 464, 467, 467, 468], "ζ = 1/4*": [15, 16, 19, 24, 30, 31, 31, 39, 49, 52, 53, 56, 56, 58, 59, "…", 464, 464, 467, 467, 467], "ζ = 1/2": [19, 19, 28, 28, 32, 32, 40, 40, 51, 51, 52, 52, 55, 55, 59, 59, 64, 64, 68, 68, 73, 73, 74, 74, 77, 77, 87, 87, 95, 95, "…", 452, 452, 462, 462, 464, 464, 466, 466, 467, 467]}, "(ζ, ζ, 0)": {"ζ = 0": [0, 0, 0, 19, 19, 29, 29, 43, 52, 52, 53, 57, 57, 59, 59, 60, 66, 67, 67, 68, 69, 79, 79, 79, "…", 463, 463, 463, 463, 464, 467, 467, 468], "ζ = 1/4*": [15, 20, 21, 25, 27, 34, 40, 41, 47, 51, 51, 54, 55, 57, 59, "…", 464, 465, 466, 467, 467], "ζ = 1/2": [27, 27, 27, 27, 31, 31, 38, 38, 47, 47, 50, 50, 53, 53, 59, 59, 62, 62, 68, 68, 73, 73, 78, 78, 85, 85, 87, 87, 99, 99, 99, 99, "…", 452, 452, 463, 463, 464, 464, 465, 465, 467, 467]}, "(ζ, ζ, ζ)": {"ζ = 0": [0, 0, 0, 19, 19, 29, 29, 43, 52, 52, 53, 57, 57, 59, 59, 60, 66, 67, 67, 68, 69, 79, 79, 79, "…", 463, 463, 463, 463, 464, 467, 467, 468], "ζ = 1/4*": [14, 15, 21, 27, 33, 38, 39, 43, 46, 47, 53, 54, 56, 58, 59, 59, "…", 464, 464, 465, 466, 466, 466], "ζ = 1/2": [16, 16, 16, 16, 48, 48, 48, 48, 51, 51, 51, 51, 53, 53, 53, 53, 68, 68, 68, 68, 70, 70, 70, 70, 80, 80, 80, 80, 104, 104, 104, 104, 106, 106, 106, 106, 107, 107, 107, 107, 113, 113, 113, 113, 126, 126, 126, 126, 129, 129, 129, 129, 138, 138, 138, 138, 165, 165, 165, 165, "…", 447, 447, 447, 447, 449, 449, 449, 449, 451, 451, 451, 451, 464, 464, 464, 464, 465, 465, 465, 465]}}, "density_of_states": {"bin_width_cm-1": 25, "percent_of_modes": [3, 6, 11, 6, 15, 7, 3, 0, 0, 10, 0, 7, 7, 3, 0, 0, 3, 10, 10]}, "mean_frequency_cm-1": 225, "mean_frequency_by_element_cm-1": {"Sr": 90, "P": 286, "Br": 70}, "debye_temperature_of_the_mean_frequency_K": 433, "widest_gap_cm-1": 83, "branch_groups": [{"branches": 56, "range_cm-1": [0, 151], "kinetic_energy_percent": {"Sr": 40, "P": 38, "Br": 21}}, {"branches": 4, "range_cm-1": [158, 176], "kinetic_energy_percent": {"P": 75, "Sr": 24}}, {"branches": 4, "range_cm-1": [230, 230], "kinetic_energy_percent": {"P": 100}}, {"branches": 8, "range_cm-1": [238, 244], "kinetic_energy_percent": {"P": 95}}, {"branches": 8, "range_cm-1": [284, 291], "kinetic_energy_percent": {"P": 99}}, {"branches": 8, "range_cm-1": [318, 321], "kinetic_energy_percent": {"P": 99}}, {"branches": 4, "range_cm-1": [336, 341], "kinetic_energy_percent": {"P": 99}}, {"branches": 8, "range_cm-1": [424, 428], "kinetic_energy_percent": {"P": 100}}, {"branches": 12, "range_cm-1": [446, 453], "kinetic_energy_percent": {"P": 100}}, {"branches": 8, "range_cm-1": [462, 468], "kinetic_energy_percent": {"P": 100}}], "zero_point_energy_meV_per_atom": 41.9, "vibrational_free_energy_meV_per_atom": {"50 K": 41, "100 K": 36, "200 K": 17, "298 K": -11, "600 K": -138, "1000 K": -366}, "vibrational_entropy_J_per_K_mol_atoms": {"50 K": 5.3, "100 K": 12.3, "200 K": 23.6, "298 K": 31.8, "600 K": 48.1, "1000 K": 60.5}, "isochoric_heat_capacity_J_per_K_mol_atoms": {"50 K": 7.5, "100 K": 13.0, "200 K": 19.3, "298 K": 21.9, "600 K": 24.1, "1000 K": 24.6}, "isochoric_specific_heat_at_298_K_J_per_g_K": 0.465, "mean_on_site_force_constant_N_per_m": {"Sr": 54, "P": 184, "Br": 29}, "rms_displacement_along_one_axis_at_298_K_Å": {"Sr": 0.184, "P": 0.129, "Br": 0.214}, "rms_displacement_along_one_axis_at_0_K_Å": {"Sr": 0.055, "P": 0.054, "Br": 0.064}}, "ground_state": {"method": "r²SCAN", "program": "dft", "energy_above_hull_meV_per_atom": 0, "magnetic_order": "none"}, "notes_on_the_results": {"notes": ["For the interpolation, each force constant, apart from the dipoles' part, which is summed by Ewald's method, is shared among its pair's periodic images, with weights that fall as the seventh power of their distance, and the shares are then adjusted to meet Born and Huang's conditions of rotational invariance and zero stress. That leaves the modes at the superlattice's own wavevectors as they were calculated.", "The zone's boundary is listed only where a wave doubles the cell. The softest mode there has 57% of its kinetic energy on Sr, 28% on Br and 15% on P. Sr moves furthest.", "The dispersion's lines are in the reciprocal axes of the conventional cell, and run from Γ up to the wave that doubles the primitive cell. A point with * is interpolated, which is least sure for the lowest branches, and can make a real mode imaginary, or an imaginary one real. At ζ = 0 the longitudinal modes have their shift for that direction. Only the lowest and the highest modes are listed, and … stands for the rest."]}, "run_times": {"this_property": ["r²SCAN single point (40 atoms, 32 k-points): 37 s on 4 vCPUs (AMD EPYC).", "r²SCAN single point, 90 runs: from 22 s (40 atoms, 32 k-points) to 1.7 min (80 atoms, 16 k-points) on 16 vCPUs (AMD EPYC), summing to 91 min.", "r²SCAN DFPT permittivity and Born charges with their ground state (40 atoms, 3×3×3 k-mesh, further k-points of its own for the field's response): 36 s on 16 vCPUs (AMD EPYC).", "phonopy, phonon spectrum and thermal properties from given force constants (40 atoms): 4 s on 4 vCPUs (AMD EPYC).", "phonopy, phonon spectrum and thermal properties from given force constants (40 atoms): 51 s on 1 vCPU (Intel Xeon).", "phonopy, phonon density of states from given force constants (40 atoms): 3 s on 1 vCPU (Intel Xeon).", "phonopy, phonon dispersion from given force constants (40 atoms): 3 s on 1 vCPU (Intel Xeon).", "Together these used 24 vCPU-hours."]}}